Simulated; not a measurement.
{"reaction": "[Ga(H₂O)₆]³⁺ + C₅H₈NO₂⁻ ⇌ [Ga(C₅H₈NO₂)(H₂O)₄]²⁺ + 2 H₂O", "what": "Binding of C₅H₈NO₂⁻, to give Ga(III) with 1 × L-prolinate, at a net charge of +2", "ligand": {"name": "L-prolinate", "as_a_neutral_molecule": "C₅H₉NO₂", "SMILES_without_its_movable_protons,_and_with_its_donors_numbered": "[O-:2]C(=[O:3])[C@@H]1CCC[NH:1]1"}, "about": "An equilibrium in water at 25 °C and infinite dilution, of the sort that decides what wet etches, cleans and polishes dissolve and keep in solution. A complex here has one central atom, and is given in its lowest form found, with whatever number of bound waters that has. Ions and ligands are crossed to fill series, so many of these species would really precipitate, polymerise or react further, or form too slowly to be seen, and none of that is considered.", "series": ["Binding of C₅H₈NO₂⁻, to give M(III) with 1 × L-prolinate, at a net charge of +2", "Binding of L, with a charge of −1, to give Ga(III) with 1 × L, at a net charge of +2", "Binding of C₅H₈NO₂⁻, to give Ga(III) with n × L-prolinate, at a net charge of +3 − n"], "method": {"solvent": "There are two models of the water, both inside a continuum. The fuller one gives each solute 12 explicit outer waters, beyond any that are bound to its centre. The other has no outer waters. The continuum has no hydrogen bonds, and hydrates small or highly charged ions too weakly, so without outer waters a reaction that neutralises charge is often too favourable by many powers of ten.", "structures": "The learned potential OrbMol-v2, with a cheap continuum and corrections from DFT, searched the number of bound waters, the donors, the protons' places, the shape and the conformation. The lowest forms were then relaxed in B3LYP-D4 by PySCF, in C-PCM water with SMD's radii, with def2-SVP on H to F, def2-TZVP on heavier atoms (less the main groups' f functions), and diffuse functions on N, chalcogens and halogens. They were ranked by their free energy in ωB97M-V, the main method, less 8 kJ/mol for each bound water, which is our estimate of its gain from outer waters. The lowest was given outer waters, as were any close second and any likely form with one or two more bound waters, which may last only among outer ones. The lowest of those was then taken, by that method and the potential's vibrations, or by DFT's own where those were in doubt. It's used in every method. The model with no outer waters uses the form from which that cluster was begun, which needn't be its own lowest. Except under its clusters, a species is described below as it is with no outer waters.", "outer_waters": "The learned potential searched about 250 arrangements of the outer waters on that form, and B3LYP-D4 relaxed the whole of the likeliest cluster in which the solute keeps its protons and ligands. Its vibrations are from one-sided differences of DFT's forces, less the potential's estimate of their anharmonic error. A solute X has the chemical potential of X(H₂O)₁₂, less that of (H₂O)₁₂ at a twelfth of the liquid's concentration. One minimum so stands for the liquid's many arrangements. Bound waters may come off as it relaxes, which leaves more than 12 outer ones, and those further ones are subtracted at water's own chemical potential. The solute's conformation isn't searched again among the waters, so it may keep an inner hydrogen bond that they would really open. A free ligand, or an ion with only water's ligands, usually has the mean of two or three independent searches. Any CCSD(T) value with outer waters is ωB97M-V's, plus what CCSD(T) changes in the reaction without them, in which each proton is for this counted as H₃O⁺ less H₂O. There is none if a species has another form among the waters.", "free_energies": "All methods share the terms for nuclear motion: a rigid rotor with B3LYP-D4's unscaled harmonic vibrations, from differences of its forces, with Grimme's free-rotor entropy for modes under about 100 cm⁻¹. Small imaginary wavenumbers, which waters' nearly free turns often give, count as real. The terms include the spin's multiplicity and the symmetry number, which for a complex and its clusters is that of its donors on the nearest ideal polyhedron, halved if it's chiral and its ligand isn't. A linear complex has the whole molecule's, if that is larger. Other forms, conformers and orbital degeneracy aren't counted. Solutes are at 1 mol/L, and water is the pure liquid.", "energies": "Final energies are single points by PySCF, in the def2-TZVPD basis with density fitting, in SMD's continuum of water at 25 °C, with SMD18's radii for Br and I and at least 2 Å for each metal. Elements past Kr have def2's scalar-relativistic core potentials, and there is no other relativity, no spin–orbit coupling and no counterpoise correction. The second continuum is C-PCM, with 1.2 times the van der Waals radii (1.32 Å for H, and at least 2.4 Å for metals) and no surface tensions. The values in a vacuum are on the same structures. There most ions with two or more negative charges don't bind their last electrons, which only the basis holds in.", "water": "With outer waters, a water molecule's chemical potential is the step from (H₂O)₁₂ to (H₂O)₁₃, by the means of about 16 searches of each. Without them, it's that of one molecule in the continuum, at 55.34 mol/L.", "properties": "Charges, spins and Wiberg's bond orders are of ωB97M-V's orbitals in SMD, in intrinsic atomic orbitals that are built on the free atoms' Hartree–Fock orbitals. The frontier levels are that calculation's too, where the lowest empty one is often a diffuse state, and the dipole is about the centre of mass.", "tests": "Of 464 species that were searched again with twice the starts, 13 came out over 14 kJ/mol lower with outer waters, which is 2.5 powers of ten in a constant, and 13 as much higher. The largest fall was 25 kJ/mol. Of 925 searches of outer waters on ions that had several, 1 ended over 25 kJ/mol above their middle one, or the lower of two. Such a stray is left out, but wouldn't be noticed in a complex with a ligand, which nearly always has only one. In 189 reactions with no outer waters, ωB97M-V/def2-QZVPPD was 2.9 kJ/mol from the main method on average (4.2% of their free energies' mean size). In 189 reactions with no outer waters, ωB97M-V by Psi4 was 0.9 kJ/mol from the main method on average (1.3% of their free energies' mean size).", "runs": "The runs below include those on rival forms, whose warnings needn't apply to the forms that are used."}, "results": [{"model": "with 12 outer waters", "equation": "[Ga(H₂O)₆]³⁺ + C₅H₈NO₂⁻ ⇌ [Ga(C₅H₈NO₂)(H₂O)₄]²⁺ + 2 H₂O", "known_error": "Against 553 binding constants that were measured, or follow from measured constants, ωB97M-V's values with 12 outer waters were 2.5 powers of ten off on average (50% of their mean size), with a mean error of +1.8. The other methods' average misses were: PBE0-D3(BJ) 3.3, r²SCAN-D4 2.9, CCSD(T) 2.5 (on 131). Between like-charged cases that differ only in the ion or the ligand, the 2741 changes were off by 67% of their measured mean size, and 92% of the 1754 of a power of ten or more had the right sign. Within one oxidation state, the 2708 changes were off by 67% of their measured mean size, and 92% of the 1736 of a power of ten or more had the right sign. The check of ωB97M-V, whose marks were 2 powers of ten, 50% and 85%, was missed. For the 172 with a ligand that we class, like this one, as binding by two donors, the mean error was +2.3, with a standard deviation of 1.8. For the 51 with this case's charges, the mean error was +0.3, with a standard deviation of 2.1. For the 7 with this ion, the mean error was +3.3, with a standard deviation of 3.2. Too few have this ligand to give an error for those.", "scatter": "Independent searches of one solute's outer waters scatter by about 6 kJ/mol, which here is a standard deviation of about 1.3 in the value.", "log₁₀ K of binding": {"ωB97M-V": 11.8, "PBE0-D3(BJ)": 12.3, "r²SCAN-D4": 10.8}, "agreement": "The 3 methods agree in sign, and span 1.5, or 13% of ωB97M-V's value. They share the structures and the model of the water, whose errors aren't in that spread."}, {"model": "with no outer waters", "equation": "[Ga(H₂O)₆]³⁺ + C₅H₈NO₂⁻ ⇌ [Ga(C₅H₈NO₂)(H₂O)₄]²⁺ + 2 H₂O", "known_error": "Against 553 binding constants that were measured, or follow from measured constants, ωB97M-V's values with no outer waters were 9.3 powers of ten off on average (185% of their mean size), with a mean error of +9.3. The other methods' average misses were: PBE0-D3(BJ) 10.0, r²SCAN-D4 10.1, LC-ωPBE-D3(BJ) 10.4, CCSD(T) 9.1 (on 188). Between like-charged cases that differ only in the ion or the ligand, the 2741 changes were off by 121% of their measured mean size, and 93% of the 1754 of a power of ten or more had the right sign. Within one oxidation state, the 2708 changes were off by 120% of their measured mean size, and 93% of the 1736 of a power of ten or more had the right sign. The check of ωB97M-V, whose marks were 2 powers of ten, 50% and 85%, was missed. For the 172 with a ligand that we class, like this one, as binding by two donors, the mean error was +9.8, with a standard deviation of 4.6. For the 51 with this case's charges, the mean error was +10.5, with a standard deviation of 5.4. For the 7 with this ion, the mean error was +16.2, with a standard deviation of 8.6. Too few have this ligand to give an error for those.", "log₁₀ K of binding": {"ωB97M-V": 21.9, "PBE0-D3(BJ)": 22.6, "r²SCAN-D4": 21.5, "LC-ωPBE-D3(BJ)": 23.4}, "agreement": "The 4 methods agree in sign, and span 1.9, or 9% of ωB97M-V's value. They share the structures and the model of the water, whose errors aren't in that spread.", "in_another_continuum": {"ωB97M-V in C-PCM": 30.8}}], "free_energy's_parts_kJ_per_mol": {"ωB97M-V energy in a vacuum": -1316.7, "ωB97M-V SMD solvation": 1198.6, "B3LYP-D4 nuclear motion, with spin and symmetry": -6.7, "total with no outer waters": -124.8, "ωB97M-V change to the model with outer waters": 57.7, "total with 12 outer waters": -67.1}, "species": [{"species": "[Ga(H₂O)₆]³⁺", "spin": "singlet", "coordination_number": 6, "shape": "octahedral", "bonds_to_the_centre": [{"donor": "H₂O", "B3LYP-D4_lengths_Å": [1.991, 1.992, 1.993, 1.997, 1.997, 1.997], "ωB97M-V_bond_orders": [0.4, 0.4, 0.4, 0.41, 0.41, 0.41]}], "ωB97M-V_charges_e": {"Ga": 1.45, "H₂O, on average": 0.26}, "most_positive_proton": {"on": "O", "ωB97M-V_charge_e": 0.459, "B3LYP-D4_bond_length_Å": 0.974}, "ωB97M-V_levels_eV": {"highest filled": -13.334, "lowest empty": 0.024}, "ωB97M-V_dipole_D": 5.44, "ωB97M-V_SMD_solvation_energy_kJ_per_mol": -2002.0, "B3LYP-D4_zero_point_energy_kJ_per_mol": 399.4, "symmetry_number": 24, "searched": {"relaxations by the learned potential": 264, "constitutions ranked by DFT": 7, "forms that DFT began to relax": 4}, "its_clusters_with_outer_waters": [{"hydrogen_bonds_given_to_the_outer_waters": 12, "hydrogen_bonds_taken_from_them": 1, "ωB97M-V_charge_on_them_e": 1.03, "B3LYP-D4_bonds_to_the_centre_Å": {"H₂O": [1.981, 1.985, 1.989, 1.994, 2.031, 2.034]}, "ωB97M-V_chemical_potential_less_that_with_no_outer_waters_kJ_per_mol": -91.6}, {"hydrogen_bonds_given_to_the_outer_waters": 12, "hydrogen_bonds_taken_from_them": 2, "ωB97M-V_charge_on_them_e": 1.04, "B3LYP-D4_bonds_to_the_centre_Å": {"H₂O": [1.981, 1.982, 1.991, 1.997, 2.013, 2.026]}, "ωB97M-V_chemical_potential_less_that_with_no_outer_waters_kJ_per_mol": -92.7}, {"hydrogen_bonds_given_to_the_outer_waters": 12, "hydrogen_bonds_taken_from_them": 1, "ωB97M-V_charge_on_them_e": 1.04, "B3LYP-D4_bonds_to_the_centre_Å": {"H₂O": [1.988, 1.988, 1.991, 1.993, 2.008, 2.031]}, "ωB97M-V_chemical_potential_less_that_with_no_outer_waters_kJ_per_mol": -103.5}]}, {"species": "C₅H₈NO₂⁻", "spin": "singlet", "most_positive_proton": {"on": "N", "ωB97M-V_charge_e": 0.29, "B3LYP-D4_bond_length_Å": 1.019}, "ωB97M-V_most_negative_donor's_charge_e": -0.79, "ωB97M-V_levels_eV": {"highest filled": -8.525, "lowest empty": 1.207}, "ωB97M-V_dipole_D": 11.22, "ωB97M-V_SMD_solvation_energy_kJ_per_mol": -295.2, "B3LYP-D4_zero_point_energy_kJ_per_mol": 343.4, "symmetry_number": 1, "searched": {"relaxations by the learned potential": 176, "constitutions ranked by DFT": 1, "forms that DFT began to relax": 3}, "its_clusters_with_outer_waters": [{"hydrogen_bonds_given_to_the_outer_waters": 0, "hydrogen_bonds_taken_from_them": 6, "ωB97M-V_charge_on_them_e": -0.45, "ωB97M-V_chemical_potential_less_that_with_no_outer_waters_kJ_per_mol": -16.0}, {"hydrogen_bonds_given_to_the_outer_waters": 0, "hydrogen_bonds_taken_from_them": 6, "ωB97M-V_charge_on_them_e": -0.45, "ωB97M-V_chemical_potential_less_that_with_no_outer_waters_kJ_per_mol": -12.0}, {"hydrogen_bonds_given_to_the_outer_waters": 0, "hydrogen_bonds_taken_from_them": 7, "ωB97M-V_charge_on_them_e": -0.48, "ωB97M-V_chemical_potential_less_that_with_no_outer_waters_kJ_per_mol": -19.4}]}, {"species": "[Ga(C₅H₈NO₂)(H₂O)₄]²⁺", "spin": "singlet", "coordination_number": 6, "shape": "octahedral", "opposite_each_other": ["H₂O and H₂O", "H₂O and amine N of C₅H₈NO₂", "H₂O and carboxyl O of C₅H₈NO₂"], "bonds_to_the_centre": [{"donor": "carboxyl O of C₅H₈NO₂", "B3LYP-D4_lengths_Å": [1.926], "ωB97M-V_bond_orders": [0.49]}, {"donor": "amine N of C₅H₈NO₂", "B3LYP-D4_lengths_Å": [2.039], "ωB97M-V_bond_orders": [0.45]}, {"donor": "H₂O", "B3LYP-D4_lengths_Å": [2.025, 2.028, 2.031, 2.049], "ωB97M-V_bond_orders": [0.39, 0.39, 0.38, 0.37]}], "ωB97M-V_charges_e": {"Ga": 1.35, "C₅H₈NO₂": -0.33, "H₂O, on average": 0.24}, "most_positive_proton": {"on": "O", "ωB97M-V_charge_e": 0.454, "B3LYP-D4_bond_length_Å": 0.974}, "ωB97M-V_levels_eV": {"highest filled": -10.414, "lowest empty": 0.263}, "ωB97M-V_dipole_D": 23.63, "ωB97M-V_SMD_solvation_energy_kJ_per_mol": -1037.0, "B3LYP-D4_zero_point_energy_kJ_per_mol": 623.6, "symmetry_number": 1, "searched": {"relaxations by the learned potential": 220, "constitutions ranked by DFT": 22, "forms that DFT began to relax": 9}, "other_forms": [{"form": "[Ga(C₅H₉NO₂)(OH)(H₂O)₄]²⁺", "spin": "singlet", "shape": "octahedral", "donors": {"carboxyl O of C₅H₉NO₂": 1, "H₂O": 4, "OH": 1}, "the_ligands'_movable_protons_are_on": {"amine N": 1}, "free_energy_above_it_with_no_outer_waters_kJ_per_mol": {"ωB97M-V": 4.6, "PBE0-D3(BJ)": 2.5, "r²SCAN-D4": -4.2, "LC-ωPBE-D3(BJ)": 8.7}}, {"form": "[Ga(C₅H₉NO₂)(OH)(H₂O)₃]²⁺", "spin": "singlet", "shape": "trigonal bipyramidal", "donors": {"carboxyl O of C₅H₉NO₂": 1, "H₂O": 3, "OH": 1}, "the_ligands'_movable_protons_are_on": {"amine N": 1}, "free_energy_above_it_with_no_outer_waters_kJ_per_mol": {"ωB97M-V": 16.5, "PBE0-D3(BJ)": 10.4, "r²SCAN-D4": 9.7, "LC-ωPBE-D3(BJ)": 15.8}}], "B3LYP-D4_harmonic_wavenumbers_cm⁻¹": "52 65 74 111 117 130 138 144 172 178 182 194 204 233 247 253 285 314 328 350 384 391 408 464 478 481 489 516 535 570 640 693 714 722 756 800 820 856 877 905 938 939 980 1050 1060 1091 1108 1195 1201 1255 1283 1301 1320 1338 1355 1383 1409 1445 1455 1478 1582 1586 1602 1641 1687 3060 3073 3086 3109 3128 3144 3159 3504 3716 3717 3720 3723 3785 3792 3794 3796", "B3LYP-D4_atoms_Å": "Ga 0.000 0.000 0.000; O 0.315 1.065 -1.574; C 0.745 0.435 -2.625; O 0.972 0.993 -3.697; C 1.014 -1.071 -2.481; C 0.301 -1.931 -3.541; C -0.981 -2.378 -2.833; C -0.496 -2.666 -1.418; N 0.534 -1.595 -1.152; H 2.107 -1.180 -2.534; H 0.928 -2.802 -3.781; H 0.125 -1.370 -4.468; H -1.724 -1.564 -2.826; H -1.442 -3.262 -3.294; H -1.287 -2.633 -0.658; H 0.007 -3.642 -1.364; H 1.326 -2.018 -0.662; O -1.989 -0.104 -0.397; O -0.397 1.658 1.098; O -0.286 -1.161 1.634; O 1.942 0.202 0.621; H -1.300 1.751 1.449; H -0.615 -0.704 2.430; H 2.378 1.038 0.379; H -2.340 0.610 -0.957; H -0.834 -1.959 1.530; H 2.128 0.054 1.565; H -2.594 -0.195 0.359; H 0.212 1.862 1.830", "forms_compared_with_outer_waters": {"about": "Each is from its own search, and as DFT left it. Their free energies are by ωB97M-V and the learned potential's vibrations, and are unsure by about 10 kJ/mol. ", "forms": [{"form": "[Ga(C₅H₈NO₂)(H₂O)₄]²⁺", "spin": "singlet", "shape": "octahedral", "donors": {"carboxyl O of C₅H₈NO₂": 1, "amine N of C₅H₈NO₂": 1, "H₂O": 4}, "free_energy_kJ_per_mol": 0}, {"form": "[Ga(C₅H₉NO₂)(OH)(H₂O)₄]²⁺", "spin": "singlet", "shape": "octahedral", "donors": {"carboxyl O of C₅H₉NO₂": 1, "H₂O": 4, "OH": 1}, "the_ligands'_movable_protons_are_on": {"amine N": 1}, "free_energy_kJ_per_mol": 26}]}, "its_clusters_with_outer_waters": [{"hydrogen_bonds_given_to_the_outer_waters": 8, "hydrogen_bonds_taken_from_them": 3, "ωB97M-V_charge_on_them_e": 0.59, "B3LYP-D4_bonds_to_the_centre_Å": {"carboxyl O of C₅H₈NO₂": [1.97], "amine N of C₅H₈NO₂": [2.067], "H₂O": [1.975, 1.997, 2.011, 2.059]}, "ωB97M-V_chemical_potential_less_that_with_no_outer_waters_kJ_per_mol": -72.1}], "the_first_cluster's_B3LYP-D4_atoms_Å": "Ga 0.000 0.000 0.000; O 0.279 1.143 -1.580; C 0.477 0.562 -2.712; O 0.531 1.179 -3.783; C 0.691 -0.956 -2.687; C -0.142 -1.716 -3.731; C -1.407 -2.091 -2.955; C -0.859 -2.476 -1.585; N 0.293 -1.530 -1.359; H 1.771 -1.099 -2.835; H 0.401 -2.622 -4.039; H -0.330 -1.108 -4.625; H -2.077 -1.220 -2.868; H -1.971 -2.914 -3.416; H -1.588 -2.387 -0.772; H -0.464 -3.502 -1.594; H 1.080 -2.064 -0.986; O -1.962 0.174 -0.330; O -0.051 1.623 1.187; O -0.393 -1.271 1.459; O 2.021 -0.054 0.392; H -0.924 1.827 1.638; H -0.790 -0.881 2.296; H 2.573 0.521 -0.230; H -2.235 1.068 -0.702; H 0.322 -1.902 1.766; H 2.205 0.292 1.307; H -2.565 -0.029 0.430; H 0.637 1.584 1.897; O -1.282 -0.372 3.771; H -0.402 -0.503 4.201; H -1.418 0.590 3.720; O 1.299 -0.951 4.452; H 1.447 -1.728 3.869; H 1.714 -1.157 5.323; O 1.460 -2.884 2.454; H 2.205 -2.892 1.797; H 1.188 -3.808 2.570; O -2.701 2.509 -1.294; H -2.148 2.812 -2.060; H -2.577 3.184 -0.610; O -1.227 3.320 -3.469; H -0.531 2.637 -3.616; H -0.737 4.128 -3.251; O 3.260 -2.560 0.479; H 4.201 -2.480 0.697; H 2.938 -1.637 0.370; O 1.646 3.517 -1.304; H 1.463 3.907 -0.436; H 0.994 2.786 -1.395; O 3.465 1.463 -1.186; H 2.949 2.306 -1.216; H 4.320 1.692 -0.793; O 2.469 -1.492 6.886; H 2.576 -0.695 7.430; H 1.933 -2.088 7.433; O 2.024 1.050 2.825; H 2.722 1.624 3.173; H 1.830 0.364 3.520; O -3.560 -0.230 1.806; H -4.481 -0.524 1.717; H -3.167 -0.779 2.505; O -2.287 2.114 2.500; H -2.716 2.976 2.396; H -2.950 1.439 2.235"}], "run_times": ["a search by a learned potential (OrbMol-v2, with a cheap continuum), with single points by B3LYP-D4 in C-PCM water in PySCF, 3 runs (3 to 22 atoms): 18 to 231 s each on 8 vCPUs (AMD EPYC).", "relaxation of the likeliest forms by B3LYP-D4 in C-PCM water, in PySCF (19 atoms): 287 s on 8 vCPUs (AMD EPYC).", "a search by a learned potential (OrbMol-v2, with a cheap continuum), with single points and forces by B3LYP-D4 in C-PCM water in PySCF (22 atoms): 124 s on 8 vCPUs (Intel Xeon).", "relaxation of the likeliest forms by B3LYP-D4 in C-PCM water, in PySCF, 2 runs (3 to 16 atoms): 17 to 115 s each on 4 vCPUs (AMD EPYC).", "vibrations by B3LYP-D4 in C-PCM water, in PySCF (3 atoms): 5 s on 4 vCPUs (AMD EPYC).", "def2-TZVPD single points in PySCF, in four functionals in SMD water, and in ωB97M-V also in C-PCM and a vacuum, 6 runs (3 to 19 atoms): 11 to 355 s each on 4 vCPUs (AMD EPYC, Intel Xeon).", "vibrations by B3LYP-D4 in C-PCM water, in PySCF, 5 runs (16 to 32 atoms): 117 to 1,883 s each on 16 vCPUs (AMD EPYC, Intel Xeon).", "a search of outer waters by a learned potential (OrbMol-v2, with a cheap continuum), 8 runs (52 to 68 atoms): 715 to 1,515 s each on 32 vCPUs (AMD EPYC, Intel Xeon).", "relaxation with outer waters by B3LYP-D4 in C-PCM water, in PySCF, 6 runs (52 to 55 atoms): 549 to 1,029 s each on 16 vCPUs (AMD EPYC, Intel Xeon).", "vibrations with outer waters by B3LYP-D4 in C-PCM water, in PySCF, 16 runs (52 to 65 atoms): 1,234 to 3,448 s each on 32 vCPUs (AMD EPYC, Intel Xeon).", "def2-TZVPD single points in PySCF, in three functionals in SMD water, 6 runs (52 to 55 atoms): 912 to 1,233 s each on 16 vCPUs (AMD EPYC, Intel Xeon).", "a search by a learned potential (OrbMol-v2, with a cheap continuum), with single points and forces by B3LYP-D4 in C-PCM water in PySCF (32 atoms): 793 s on 16 vCPUs (AMD EPYC).", "relaxation of the likeliest forms by B3LYP-D4 in C-PCM water, in PySCF (32 atoms): 1,236 s on 16 vCPUs (AMD EPYC).", "def2-TZVPD single points in PySCF, in four functionals in SMD water, and in ωB97M-V also in C-PCM and a vacuum, 4 runs (29 to 32 atoms): 697 to 933 s each on 8 vCPUs (AMD EPYC).", "relaxation with outer waters by B3LYP-D4 in C-PCM water, in PySCF, 2 runs (65 to 68 atoms): 981 to 1,006 s each on 32 vCPUs (AMD EPYC).", "def2-TZVPD single points in PySCF, in three functionals in SMD water, 2 runs (65 to 68 atoms): 1,286 to 1,428 s each on 32 vCPUs (AMD EPYC)."]}